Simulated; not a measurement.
{"formula": "Ba2Gd(CO3)2F3", "space_group": "Pbcn", "property": "Bader charges", "method": {"name": "r²SCAN, with Bader's analysis of the density", "program": "our DFT code", "known_error": "In our tests on over 100 crystals, our DFT code's and VASP's mean charges of an element differed by 0.01 e in the median, and by about 0.3 e at most, in perchlorates, where our DFT code's match a calculation with all the electrons."}, "notes": ["A Bader charge is not an oxidation state: in a salt it's usually smaller, and in an alloy it also counts how the atoms share the space.", "Our own script averages the atoms' charges, and gives any maximum of the density on a bond between two like atoms of a non-metal or metalloid to those atoms.", "The remaining notes are on the crystal's structure and ground state.", "The gap in r²SCAN is typically 20 to 30% too narrow, by our tests.", "r²SCAN can choose the wrong magnetic order, or give one to a crystal that really has none."], "caution": "The crystal's structure or ground state is in some doubt; see the notes after the results.", "structure": {"cell": {"a": 9.521, "b": 6.97, "c": 11.871}, "sites": [["Ba", "8d", 0.1201, 0.2393, 0.0712], ["Gd", "4c", 0, 0.7734, 0.25], ["C", "8d", 0.1944, 0.4791, 0.3219], ["O", "8d", 0.0888, 0.4803, 0.8861], ["O", "8d", 0.1897, 0.4585, 0.7191], ["O", "8d", 0.2025, 0.1181, 0.8583], ["F", "4c", 0, 0.1059, 0.25], ["F", "8d", 0.0956, 0.1493, 0.5756]], "relaxed_in": "r²SCAN", "starting_structure": "a measured one from the Crystallography Open Database"}, "values": {"mean_charges_e": {"Ba": 1.72, "Gd": 2.28, "C": 2.36, "O": -1.33, "F": -0.83}, "mean_basin_volumes_Å3": {"Ba": 23.7, "Gd": 13.6, "C": 3.1, "O": 14.2, "F": 14.8}}, "ground_state": {"method": "r²SCAN", "program": "our DFT code", "energy_above_hull_meV_per_atom": 0, "magnetic_order": "ferromagnetic", "kind_of_order_is_decided_in_this_method": false}, "notes_on_the_results": {"notes": ["The remaining notes are on the crystal's structure and ground state.", "The magnetic order is undecided, since the lowest states are too close to rank with confidence."]}, "run_times": {"this_property": ["Our DFT code, r²SCAN single point with Bader charges (56 atoms, 48 k-points, spin-polarised): 72 s on 16 vCPUs (AMD EPYC)."]}}